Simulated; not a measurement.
{"formula": "K4CdF6", "space_group": "R-3c", "property": "relaxed structure and formation energy", "method": {"name": "r²SCAN", "program": "dft", "known_error": "On oxides and halides in our tests, it missed measured formation enthalpies by 0.07 eV per atom and volumes by 1% on average. Its competing phases and elements may have used any of our builds. Put on one zero, their energies agreed within 0.13 meV per atom in nine of ten, but about one magnetic run in fifty ended in another state."}, "notes": ["A learned potential took the relaxation's first steps, and DFT finished it. No distortion of lower symmetry was looked for, except any that an order of spins or orbitals brings, so the crystal may be unstable against one.", "The hull is built from a list of measured and predicted phases of these elements, in the same method. Most of those were relaxed by a learned potential and then loosely by DFT, which in a few left the potential's cell as it was.", "A label such as K1 counts that element's sites, in the structure's order.", "The formation energy is relative to bcc K, hcp Cd and F₂ molecules.", "Our list of phases has no other structure of this formula, so none was compared.", "The gap of a halide in r²SCAN is typically 25 to 35% too narrow, by our tests."], "structure": {"cell": {"a": 10.254, "c": 12.729}, "sites": [["K", "6a", 0, 0, 0.25], ["K", "18e", 0.3643, 0, 0.25], ["Cd", "6b", 0, 0, 0], ["F", "36f", 0.027, 0.1882, 0.3975]], "relaxed_in": "r²SCAN", "before_relaxation": {"source": "a calculated one from the Alexandria database", "space_group": "R-3c", "cell": {"a": 10.507, "c": 12.922}, "sites": [["K", "6a", 0, 0, 0.25], ["K", "18e", 0.3609, 0, 0.25], ["Cd", "6b", 0, 0, 0], ["F", "36f", 0.0293, 0.188, 0.3972]]}}, "values": {"formation_energy_eV_per_atom": -2.824, "energy_above_hull_meV_per_atom": 4, "cohesive_energy_eV_per_atom": 3.71, "band_gap_eV": 5.53, "gap_is_direct": false, "least_direct_gap_eV": 5.64, "density_g_per_cm3": 3.29, "volume_Å3_per_atom": 17.56, "magnetic_order": "none", "dimensions_of_bonding": 3, "is_polar": false, "nearest_neighbours_Å": {"Cd–F": 2.23, "K–F": 2.61}, "neighbours": {"K1": "6 F at 2.61 Å [distorted KF₆ trigonal prism]", "K2": "8 F at 2.71 to 2.94 Å", "Cd": "6 F at 2.23 Å [CdF₆ octahedron]", "F": "1 Cd at 2.23 Å and 5 K at 2.61 to 2.94 Å"}, "shortest_distances_of_other_pairs_Å": {"K–Cd": 3.18, "K–K": 3.74}, "lowest_mixture_of_other_formulas": [{"formula": "KF", "space_group": "Fm-3m", "share_of_atoms": 0.545, "formation_energy_eV_per_atom": -2.929, "structure_is_from": "the Materials Project"}, {"formula": "KCdF3", "space_group": "Pnma", "share_of_atoms": 0.455, "formation_energy_eV_per_atom": -2.707, "structure_is_from": "the Materials Project"}], "energy_above_that_mixture_meV_per_atom": 4}, "notes_on_the_results": {"notes": ["The relaxed crystal is itself among the listed phases, one from Alexandria.", "No moments survive from a start with parallel spins.", "The band gap is indirect, from the zone-boundary point k = (0, 0.5, 1) to Γ. The least direct gap lies at Γ. Here k is in the reciprocal axes of the conventional cell."]}, "run_times": {"relaxation_and_ground_state": ["The learned potential PET-MAD, first guess at the structure, which DFT may not use (22 atoms): 9 s on 4 vCPUs (AMD EPYC).", "r²SCAN single point, 2 runs (22 atoms): 10 s (32 k-points, spin-polarised) and 10 s (108 k-points) on 4 vCPUs (AMD EPYC).", "r²SCAN relaxation (22 atoms, 32 k-points, 5 steps): 8 s on 16 vCPUs (Intel Xeon).", "r²SCAN single point with band energies (22 atoms, 32 k-points, bands at 23 k-points): 5 s on 16 vCPUs (Intel Xeon).", "r²SCAN single point with band energies (22 atoms, 32 k-points, bands at 8 k-points): 7 s on 4 vCPUs (AMD EPYC).", "Together these used 5.9 vCPU-minutes."]}}